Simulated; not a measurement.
{"step": "CH3OH* → CH3* + OH*", "covered_by": "F*, 8 in the cell, or 7.1 a nm²", "face": "Mo(110)", "about": "Part of a network of reactions for the thermal atomic layer deposition of Mo on itself. The slab was cut from the crystal at rev-vdW-DF2's lattice (a = 3.149 Å), and is 6.7 Å thick, with its lowest 50% of atoms held. In rev-vdW-DF2's tests of this slab with Cl, CO and an adatom, a finer k-mesh than the energies' moved an energy of adsorption by up to 0.03 eV (1.5%), a wider cell (where the site was the same) by 0.02 eV (0.8%), and more held layers by 0.02 eV (0.9%), where the percentages are of those energies' mean size. ", "method": "Plane-wave PAW DFT in our DFT code. rev-vdW-DF2 made the structures and vibrations, from starts that learned potentials proposed, and r²SCAN+rVV10, optB88-vdW and RPBE are single points on those structures. optB88-vdW is close kin to rev-vdW-DF2, so their agreement shows little. RPBE has no dispersion, so it binds large fragments too weakly, to the slab and to each other. A star marks what is adsorbed. Energies are electronic, with no zero-point energy unless they say so. PET-MAD ran with D3 dispersion. The slab is Mo64, with its lowest 32 atoms held, in a cell of 1.12 nm² by 25 Å, with a dipole correction. Its k-mesh is 2×2 shifted for structures and 3×3 for energies, which are extrapolated from a Gaussian smearing of 0.2 eV. Each energy had a search for lower electronic states. rev-vdW-DF2's also tested for a magnet, and the other methods have spin only where it found one. In a bond or a structure the slab's atoms are marked (s) and the layer's (l), and z is from the slab's highest atom under the layer alone. Atoms count as bonded within 1.22 times the sum of their covalent radii plus 0.1 Å, and hollows of different stacking aren't told apart. Wavenumbers are with the slab held still, so by the reduced mass the stretch of a bond to one of its atoms is too low, by up to about half where that atom is much the lighter. The layer is held still too, so the stretch of a heavy atom's bond to one of its light atoms can be several times too low. The layer's copies are spectators, and whatever the equation names is added to them. Every structure has that same count, which stay whole on the slab but are arranged anew, and its energy is taken against the layer alone, as its own search arranged it, which needn't be the lowest way. What is added can squeeze the spectators into the rest of a small cell, which can cost more than on a wide face at this coverage. Only a metal atom that is added, bare or in a complex, may bond to spectators, and not if one of its ligands is their like. Any other bond to one counts as another species, and so as another step. Whether such a layer would form, or last at a process's temperature, isn't tested here. Each reactant and product is at its lowest found, in a cell of its own with the whole layer.", "the_layer_alone_in_rev-vdW-DF2": {"copies_by_their_bonds": {"F to 2 Mo": 8}}, "search": "The learned potential PET-MAD began 18 scans and 40 guesses with the bonds half made, tried tops in 112 further arrangements of the spectators, and refined the lowest. DFT tried 3 of its lowest paths, and a lower one may exist. Moves between sites, of the spectators too, are taken to be faster than the step.", "known_errors": ["Against 15 barriers of small molecules on Ru, Rh, Ir and NiAl, derived from measurements (three are those of functionals that match molecular beams, one of them RPBE), the mean absolute error was 0.41 eV (46% of the mean size) in rev-vdW-DF2, 0.50 (55%) in r²SCAN+rVV10, 0.35 (39%) in optB88-vdW and 0.16 (18%) in RPBE. On average rev-vdW-DF2 put the 7 from the gas 0.56 eV (77%) too low, the 5 splittings on the surface 0.29 eV (31%) too low and the 3 recombinations 0.28 eV (22%) too high. In rev-vdW-DF2, 29 differences between them of over 0.2 eV (0.87 on average) were 58% off, and 86% had the right sign. So rev-vdW-DF2 missed our pass mark (0.2 eV and 25%, with differences under 50% off and 85% right in sign). RPBE met it. Trends between faces are barely tested. No measured case had a halogen, a precursor or a large ligand, or was on Mo or a silicide.", "That check is of clean faces. Among spectators only two values were checked, water's binding among O on Ru and CO's barrier to burning among O on Rh (with 0.44 of a layer, against the measured 0.5), and the mean absolute error was 0.18 eV (20% of the mean size) in rev-vdW-DF2, 0.33 (37%) in r²SCAN+rVV10, 0.18 (21%) in optB88-vdW and 0.27 (30%) in RPBE. These are too few for a pass.", "A lower arrangement may exist. A fragment that is no step's reactant has seldom had such a start.", "Of 161 random states and tops on covered faces, a search twice as long from another seed found one lower by over 0.1 eV for 29 (18%), by 1.12 eV at most, and only a higher one for 25. It found one for 1 of the 2 that had none.", "In 14 random cases with no spin in the narrower cells, VASP's r²SCAN+rVV10 gave the saddles' heights over their two ends within 0.008 eV of this program's on average (1.0% of their mean size), and 0.04 eV at worst."], "outcome": "The top is a saddle that was converged on DFT's forces, with a negative curvature along its mode. DFT relaxations from its two sides gave the structures before and after it. Those could stop at 0.05 eV/Å, so either may be a shelf and no true minimum.", "top_above_the_reactants_eV": {"covered": {"rev-vdW-DF2": 1.35, "r²SCAN+rVV10": 1.34, "optB88-vdW": 1.33, "RPBE": 1.34, "range": "0.02 eV, 1% of their mean size (0.02 eV without RPBE)"}, "clean": {"rev-vdW-DF2": 1.03, "r²SCAN+rVV10": 1.15, "optB88-vdW": 1.02, "RPBE": 1.25}}, "top_above_the_free_molecule_eV": {"covered": {"rev-vdW-DF2": 0.43, "r²SCAN+rVV10": 0.23, "optB88-vdW": 0.35, "RPBE": 1.22, "range": "0.99 eV, 178% of their mean size (0.20 eV without RPBE)", "signs": "agree"}, "clean": {"rev-vdW-DF2": 0.19, "r²SCAN+rVV10": 0.19, "optB88-vdW": 0.15, "RPBE": 0.98}}, "top_above_the_products_eV": {"covered": {"rev-vdW-DF2": 2.57, "r²SCAN+rVV10": 2.94, "optB88-vdW": 2.43, "RPBE": 2.11, "range": "0.83 eV, 33% of their mean size (0.51 eV without RPBE)"}, "clean": {"rev-vdW-DF2": 2.99, "r²SCAN+rVV10": 3.33, "optB88-vdW": 2.93, "RPBE": 2.82}}, "reaction_energy_eV": {"covered": {"rev-vdW-DF2": -1.22, "r²SCAN+rVV10": -1.6, "optB88-vdW": -1.1, "RPBE": -0.78, "range": "0.82 eV, 70% of their mean size (0.50 eV without RPBE)", "signs": "agree"}, "clean": {"rev-vdW-DF2": -1.97, "r²SCAN+rVV10": -2.18, "optB88-vdW": -1.91, "RPBE": -1.57}}, "rise_of_the_top_from_the_clean_face_eV": {"rev-vdW-DF2": 0.24, "r²SCAN+rVV10": 0.04, "optB88-vdW": 0.21, "RPBE": 0.25, "range": "0.21 eV, 114% of their mean size (0.20 eV without RPBE)", "signs": "agree"}, "rates": {"about": "By transition-state theory, at kT/h over the highest in free energy of the top and the two sides, with no tunnelling, diffusion or count of equivalent paths. Where two fragments meet, a constant is per site, and is to be multiplied by both coverages. The adsorbate's atoms vibrate harmonically on a rigid slab, with imaginary modes and those under 50 cm⁻¹ raised to that, which understates the entropy of what is loosely bound. They leave out the layer's own vibrations and the entropy of its arrangements.", "°C": [200, 300, 400], "forward": {"rev-vdW-DF2_zero_point_change_to_the_top_eV": -0.18, "rev-vdW-DF2_prefactor_over_the_top_at_300_°C_per_s": "6.6e+13", "log10_rate_constant_per_s": {"rev-vdW-DF2": [1.1, 3.5, 5.1], "r²SCAN+rVV10": [1.2, 3.6, 5.2], "optB88-vdW": [1.4, 3.7, 5.3], "RPBE": [1.3, 3.6, 5.3], "range": [0.3, 0.2, 0.2], "range_without_RPBE": [0.3, 0.2, 0.2]}}, "backward": {"rev-vdW-DF2_zero_point_change_to_the_top_eV": -0.02, "rev-vdW-DF2_prefactor_over_the_top_at_300_°C_per_s": "2.1e+14", "log10_rate_constant_per_s": {"rev-vdW-DF2": [-13.0, -8.2, -4.7], "r²SCAN+rVV10": [-16.9, -11.4, -7.5], "optB88-vdW": [-11.5, -6.9, -3.7], "RPBE": [-8.1, -4.1, -1.3], "range": [8.8, 7.3, 6.2], "range_without_RPBE": [5.4, 4.5, 3.8]}}, "from_the_gas": {"about": "Of an ideal gas that is trapped at every collision, and then either leaves or takes this step, on 15 sites a nm². It assumes a free way to where the path begins, which may be a ready hole in the layer, so the real chance may be orders of magnitude lower.", "collisions_per_site_and_s_at_10_Pa": [14000.0, 13000.0, 12000.0], "log10_chance_per_collision_if_the_way_in_is_free": {"rev-vdW-DF2": [-7.2, -6.4, -5.7], "r²SCAN+rVV10": [-5.1, -4.6, -4.2], "optB88-vdW": [-6.4, -5.7, -5.2], "RPBE": [-15.7, -13.4, -11.7], "range": [10.6, 8.8, 7.5], "range_without_RPBE": [2.1, 1.8, 1.5]}}}, "in_rev-vdW-DF2": {"apart": {"CH3OH*": "O to 2 Mo", "CH3*": "C to 3 Mo", "OH*": "O to 3 Mo"}, "along_the_path": {"before": {"eV_against_the_top_on_the_structures_mesh": -1.01, "parting_C1–O5_Å": 1.47, "bonded": "O to 2 Mo"}, "top": {"eV_against_the_top_on_the_structures_mesh": 0.0, "parting_C1–O5_Å": 2.15, "bonded": "O to 2 Mo"}, "after": {"eV_against_the_top_on_the_structures_mesh": -2.04, "parting_C1–O5_Å": 2.71, "bonded": "C to 2 Mo; O to 2 Mo"}}, "at_the_top": {"bonds_to_the_slab_Å": {"O5–Mo(s)": [2.16, 2.19]}, "own_bonds_Å": {"C1–H2": 1.09, "C1–H3": 1.09, "C1–H4": 1.09, "O5–H6": 0.98}, "bader_charge_e": -0.32, "bader_charges_e": {"C1": -0.01, "H2": 0.06, "H3": 0.08, "H4": 0.07, "O5": -1.1, "H6": 0.57}, "work_function_eV": {"the_layer_alone": 5.54, "with_it": 4.98}, "moment_of_the_cell_μB": 0.34, "wavenumbers_cm-1": "393i 68 84 130 171 242 376 535 625 654 761 966 1354 1374 3017 3178 3198 3516", "to_the_nearest_spectators_Å": ["H6–F(l) 2.22", "H3–F(l) 2.53", "H4–F(l) 2.73"], "structure_Å": "C1 0.00 0.00 3.04; H2 -0.26 0.75 3.78; H3 -0.67 -0.85 2.93; H4 1.06 -0.13 2.81; O5 -0.92 1.36 1.65; H6 -0.82 2.20 2.14; Mo(s) -2.35 1.37 -0.01; Mo(s) 0.41 1.09 -0.03; F(l) 0.71 3.73 1.65; F(l) -2.77 -1.27 1.59; F(l) 3.49 -0.09 1.57"}}, "run_times": ["a search for a fragment's layers with the learned potential PET-MAD (90 atoms): 5,253 s on 16 vCPUs (AMD EPYC).", "anneals by molecular dynamics, and relaxations with a learned potential, and not DFT (72 atoms): 98 s on one shared H100.", "relaxations with a learned potential, and not DFT (72 atoms): 1 s on one shared H100.", "rev-vdW-DF2 relaxation of a slab in our DFT code, 5 runs (72 atoms): 40 to 140 s each on 16 vCPUs (AMD EPYC).", "rev-vdW-DF2 single point on a slab in our DFT code, with a search for lower electronic states, 4 runs (72 to 78 atoms): 29 to 1,779 s each on 16 vCPUs (AMD EPYC, Intel Xeon).", "a search for a fragment's poses with the learned potential PET-MAD (70 atoms): 112 s on 16 vCPUs (AMD EPYC).", "a search for a step's saddles with the learned potential PET-MAD, 2 runs (70 to 78 atoms): 973 to 1,381 s each on 16 vCPUs (AMD EPYC, Intel Xeon).", "a search for a fragment's poses among spectators with the learned potential PET-MAD (78 atoms): 224 s on 16 vCPUs (Intel Xeon).", "rev-vdW-DF2 search for a saddle and its ends in our DFT code, with the learned potential PET-MAD choosing the steps (78 atoms): 1,787 s on 16 vCPUs (Intel Xeon).", "r²SCAN+rVV10 single point on a slab in our DFT code, with a search for lower electronic states, 2 runs (72 to 78 atoms): 157 to 348 s each on 16 vCPUs (AMD EPYC).", "optB88-vdW single point on a slab in our DFT code, with a search for lower electronic states, 2 runs (72 to 78 atoms): 79 to 802 s each on 16 vCPUs (Intel Xeon).", "RPBE single point on a slab in our DFT code, with a search for lower electronic states, 2 runs (72 to 78 atoms): 105 to 283 s each on 16 vCPUs (Intel Xeon).", "rev-vdW-DF2 force constants of an adsorbate by finite differences in our DFT code (78 atoms): 643 s on 16 vCPUs (AMD EPYC)."]}